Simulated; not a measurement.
{"formula": "MnP4O12", "space_group": "P2_1/c", "property": "relaxed structure and formation energy", "method": {"name": "r²SCAN+U (U = 1.7 eV on Mn)", "program": "dft", "known_error": "On oxides and halides with a U in our tests, it missed measured formation enthalpies by 0.03 eV per atom and volumes by 1% on average. Its competing phases and elements may have used any of our builds. Put on one zero, their energies agreed within 0.13 meV per atom in nine of ten, but about one magnetic run in fifty ended in another state."}, "notes": ["A learned potential took the relaxation's first steps, and DFT finished it. No distortion of lower symmetry was looked for, except any that an order of spins or orbitals brings, so the crystal may be unstable against one.", "The hull is built from a list of measured and predicted phases of these elements, in the same method. Most of those were relaxed by a learned potential and then loosely by DFT, which in a few left the potential's cell as it was.", "The energies of the metals with a U, and of O₂, F₂ and Cl₂, each have a shift that is fitted to measured formation enthalpies.", "A label such as P1 counts that element's sites, in the structure's order.", "The formation energy is relative to Mn's fitted energy, black P (measured enthalpies usually start from red P or else from white P, which lies higher) and O₂'s fitted energy.", "In our tests on oxides, the gap in r²SCAN with a U missed measured ones by 0.5 eV on average, and was about as often too wide as too narrow.", "r²SCAN+U can choose the wrong magnetic order, or give one to a crystal that really has none."], "caution": "Some of these results are doubtful; see the notes after them.", "values": {"formation_energy_eV_per_atom": -2.211, "energy_above_hull_meV_per_atom": 41, "band_gap_eV": 1.55, "gap_is_direct": false, "least_direct_gap_eV": 1.57, "density_g_per_cm3": 3.02, "volume_Å3_per_atom": 11.99, "magnetic_order": "ferromagnetic", "kind_of_order_is_decided_in_this_method": false, "net_moment_μB_per_formula_unit": 3.0, "dimensions_of_bonding": 3, "is_polar": false, "nearest_neighbours_Å": {"P–O": 1.45, "Mn–O": 1.86}, "neighbours": {"Mn": "6 O (2 at 1.86, 2 at 1.87 and 2 at 1.89 Å) [MnO₆ octahedron]", "P1 and P2": "4 O at 1.45 to 1.62 Å", "O1, O2 and O3": "1 P at 1.49 to 1.52 Å and 1 Mn at 1.86 to 1.89 Å (P–O–Mn 136 to 156°)", "O4 and O6": "2 P at 1.55 to 1.62 Å (127 to 150° apart)", "O5": "1 P at 1.45 Å"}, "lowest_mixture_of_other_formulas": [{"formula": "MnP3O9", "space_group": "Pccn", "share_of_atoms": 0.765, "formation_energy_eV_per_atom": -2.347, "structure_is_from": "the Materials Project"}, {"formula": "P2O5", "space_group": "Pnma", "share_of_atoms": 0.206, "formation_energy_eV_per_atom": -2.224, "structure_is_from": "the Materials Project"}, {"formula": "O2", "share_of_atoms": 0.029}], "energy_above_that_mixture_meV_per_atom": 41}, "structure": {"cell": {"a": 7, "b": 8.643, "c": 8.283, "beta": 125.56}, "sites": [["Mn", "2a", 0, 0, 0], ["P", "4e", 0.2086, 0.2422, 0.3485], ["P", "4e", 0.4533, 0.0667, 0.7417], ["O", "4e", 0.0201, 0.172, 0.1507], ["O", "4e", 0.1252, 0.1153, 0.892], ["O", "4e", 0.2985, 0.5723, 0.7043], ["O", "4e", 0.2986, 0.1156, 0.5105], ["O", "4e", 0.3588, 0.5737, 0.2665], ["O", "4e", 0.4254, 0.2154, 0.8448]], "relaxed_in": "r²SCAN+U (U = 1.7 eV on Mn)", "before_relaxation": {"source": "a calculated one from the Alexandria database", "space_group": "P2_1/c", "cell": {"a": 7.116, "b": 8.837, "c": 8.4, "beta": 125.28}, "sites": [["Mn", "2a", 0, 0, 0], ["P", "4e", 0.212, 0.2435, 0.3504], ["P", "4e", 0.4561, 0.0691, 0.7411], ["O", "4e", 0.0255, 0.1715, 0.1567], ["O", "4e", 0.128, 0.1158, 0.8923], ["O", "4e", 0.2969, 0.5776, 0.7025], ["O", "4e", 0.3067, 0.1199, 0.5131], ["O", "4e", 0.3614, 0.5708, 0.2615], ["O", "4e", 0.4258, 0.2138, 0.8451]]}}, "notes_on_the_results": {"notes": ["Through its 6 O, Mn shares corners with 6 P. Through its 4 O, P1 shares corners with 2 Mn and 2 P (P–O–P 127 to 150°). Through its 4 O, P2 shares corners with 1 Mn and 2 P (P–O–P 127 to 150°).", "Another structure of this formula, one from the Materials Project in space group Pbcn, lies 10 meV per atom below the crystal. That structure has a formation energy of −2.221 eV per atom and 13.3 Å³ per atom, and is listed with 68 atoms in its primitive cell. On its own mesh of k-points, that structure's gap is 2.0 eV in r²SCAN+U (a full calculation may find another magnetic order, and a gap that differs by about 1 eV).", "The magnetic order is undecided, since the lowest states are too close to rank with confidence.", "Occupations of the d shells' natural orbitals, out of 1 for each spin, with U = 1.7 eV on Mn: Mn, majority 0.99 × 3, 0.46, 0.41 and minority 0.31, 0.29, 0.14, 0.13, 0.12.", "The band gap runs from the top of the valence bands at the zone-boundary point k = (0.5, 0, −0.5) in the minority spin to the bottom of the conduction bands at Γ in the other. The least direct gap within one spin lies at the zone-boundary point k = (0.5, 0, 0). Here k is in the reciprocal axes of the conventional cell."]}, "run_times": {"relaxation_and_ground_state": ["The learned potential PET-OMat, first guess at the structure, which DFT may not use (34 atoms): 9 s on 4 vCPUs (Intel Xeon).", "r²SCAN+U single point, 17 runs (spin-polarised): from 9 s (34 atoms, 24 k-points, light settings) to 4.9 min (136 atoms, 48 k-points) on 16 vCPUs (AMD EPYC), summing to 13 min.", "r²SCAN+U single point (34 atoms, 24 k-points, light settings): 22 s on 4 vCPUs (AMD EPYC).", "r²SCAN+U relaxation (34 atoms, 24 k-points, spin-polarised, 9 steps): 31 s on 16 vCPUs (AMD EPYC).", "r²SCAN+U single point with band energies, 2 runs (34 atoms, 192 k-points, spin-polarised): 64 s (bands at 40 k-points) and 68 s (bands at 70 k-points) on 16 vCPUs (AMD EPYC).", "Together these used 4.1 vCPU-hours."]}}